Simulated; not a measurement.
{"formula": "ScFe2BP", "space_group": "I4mm", "property": "magnetocrystalline anisotropy and orbital moments", "method": {"name": "r²SCAN with spin–orbit coupling, in the projected form, by second variation, summed by tetrahedra, without the spins' canting", "program": "dft", "known_error": "On 20 ferromagnetic metals in our tests, given their measured structures and orders, it had the measured easy direction for 16 and the anisotropy constant within a factor of two for 10, but another order can reverse its sign. r²SCAN has no unique form for spins that can tilt. On 60 random magnets with small cells, in the DFT code but with smearing, older PAW data and coarser k-meshes, the spin–orbit part in its multicollinear form, which we trust less, differed from the projected form's by a median of 21%, and had the other sign for 6."}, "notes": ["These values belong to the calculated collinear order, which may well not be the real one, and another order would have others.", "The anisotropy is for 0 K, and includes the dipolar energy. We haven't tested the orbital moments against measurements.", "The remaining notes are on the crystal's structure and ground state.", "r²SCAN puts the magnetic metals Cr, Fe and Co too low in energy beside many of their compounds, so one that has been made can seem unstable, most of all where that element is among its competing phases.", "r²SCAN can give a metal moments that are too large, or that the real one lacks, and can choose the wrong order."], "structure": {"cell": {"a": 3.539, "c": 9.597}, "sites": [["Sc", "2a", 0, 0, 0], ["Fe", "4b", 0, 0.5, 0.2385], ["B", "2a", 0, 0, 0.6025], ["P", "2a", 0, 0, 0.3973]], "relaxed_in": "r²SCAN", "starting_structure": "a calculated one from the Open Quantum Materials Database"}, "values": {"anisotropy_constant_MJ_per_m3": -0.26, "anisotropy_energy_meV_per_magnetic_atom": -0.05, "easy_plane_at_right_angles_to": "c", "direction_is_clear_of_the_k_point_error": true, "field_that_turns_it_out_of_the_plane_T": 0.72, "spin_magnetisation_T": 0.92, "orbital_moments_μB": {"spins along c": {"Sc": -0.004, "Fe": 0.05}, "spins along a": {"Sc": -0.011, "Fe": 0.047}}}, "ground_state": {"method": "r²SCAN", "program": "dft", "energy_above_hull_meV_per_atom": 143, "magnetic_order": "ferromagnetic"}, "notes_on_the_results": {"notes": ["Spin–orbit coupling is added to the collinear state by second variation. In r²SCAN the spin moments within atomic spheres are Fe 2.42, B −0.10 μB.", "The spins lie in the plane at right angles to c. Along c they cost 0.050 meV per magnetic atom more, so K = −0.264 MJ/m³, to within about 0.038 from the k-points and how they are summed.", "In meV per magnetic atom, the energy along a less that along c is made of +0.023 from spin–orbit coupling in second variation with smearing, −0.003 from removing the smearing and −0.069 from the dipolar fields between the atoms (without a sample's shape). Half the change in each element's spin–orbit energy is Sc −0.009, Fe +0.031, B +0.000, P −0.002. That splits what two elements cause together equally between them, and would add up to the first part if second order were exact.", "Orbital moments are means over a site's atoms, projected on orthogonalised (Löwdin) atomic orbitals, in second variation, and positive where parallel to the atom's spin.", "As a magnet it has no easy axis, and so no magnetic hardness.", "The dipolar part is summed over the spin density of the run without spin–orbit coupling. It leaves out each atom's field on itself, taking an atom to be all the points that lie nearest to it. With touching spheres as the atoms, it would be −0.067 meV per magnetic atom, in place of −0.069.", "In its projected form, r²SCAN sees the spin density only along the direction that is being tested, so a tilt of the spins away from that direction has no exchange field. Symmetry lets the spins cant when they lie along some of these directions. The projected form leaves out the energy of that canting, which can exceed the whole anisotropy, and reverse its sign.", "The finest k-mesh has 6,912 points. The directions' energies are summed on it by tetrahedra, which have no smearing but converge more slowly with the k-mesh. The density, the spin and orbital moments and the elements' shares have a Gaussian smearing of 0.1 eV. The PAW data and the cutoff, of 561 eV, are the defaults of the DFT code."]}, "run_times": {"this_property": ["r²SCAN single point (5 atoms, 864 k-points, spin-polarised): 50 s on 4 vCPUs (Intel Xeon).", "NumPy and SciPy, dipolar sum over the spin density: 4 s on 4 vCPUs (Intel Xeon).", "r²SCAN single point with force-theorem magnetic anisotropy, continued from the converged state (5 atoms, 864 k-points, 6,912-point k-mesh for the non-self-consistent bands, spin-polarised): 5.1 min on 4 vCPUs (Intel Xeon).", "Together these used 24 vCPU-minutes."]}}